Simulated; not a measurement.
{"formula": "Bi6O8S", "space_group": "R-3", "property": "phonon spectrum", "method": {"name": "harmonic phonons by finite displacements in r²SCAN", "program": "The DFT code for the forces and phonopy 4.13 for the interpolation, with our own scripts for the force constants and sums", "known_error": "In our tests of r²SCAN on insulators without moments, the highest optical frequency at Γ, without any longitudinal shift, was typically 1.3% from the measured one (91 crystals) and the entropy at 298 K 1.2% (62), with nine in ten within about 6 and 4%, but one soft polar mode was 30% too low."}, "notes": ["The force constants are from frozen waves at 4 distinct wavevectors, on a superlattice that is at least 13 Å across.", "The LO–TO splitting is from Born charges and ε∞ found by perturbation theory with r²SCAN.", "The sums over the modes are given whether or not the crystal survives to each temperature, and leave out anharmonicity and thermal expansion.", "An instability between the calculated wavevectors could be missed, as could a weak one to a uniform strain.", "The Debye temperature is that of a Debye spectrum with the same mean frequency, and can lie far from the usual one, which rests on the sound waves.", "Wavevectors q are in the reciprocal axes of the conventional cell.", "The vibrations are calculated without spin–orbit coupling, which can shift them with such heavy atoms.", "The remaining notes are on the crystal's structure and ground state.", "With spin–orbit coupling a gap in r²SCAN is usually too narrow, so it needn't be nearer the real one than the gap without."], "caution": "Some of these results are doubtful; see the notes after them.", "values": {"has_imaginary_modes": false, "highest_frequency_cm-1": 626, "optical_frequencies_at_gamma_cm-1": [56, 56, 64, 64, 64, 80, 80, 81, 95, 106, 106, 126, 126, 128, 128, 128, 130, 140, 177, 177, 197, 205, 205, 206, 276, 290, 331, 331, 353, 353, 404, 417, 417, 421, 446, 446, 540, 540, 550, 554, 626, 626], "frequencies_at_zone_boundary_cm-1": {"q = (0, 1/2, 1)": [20, 37, 38, 47, 47, 49, 56, 65, 67, 71, 75, 88, 90, 116, 118, 123, 130, 134, 136, 154, 171, 177, 186, 188, 211, 248, 260, 260, 278, 332, 346, 371, 371, 382, 398, 450, 453, 464, 467, 513, 537, 570, 590, 617, 621], "q = (0, 0, 3/2)": [21, 21, 32, 46, 46, 72, 72, 72, 72, 74, 78, 89, 114, 114, 118, 118, 129, 136, 136, 140, 180, 180, 185, 192, 206, 206, 248, 280, 293, 330, 330, 346, 346, 415, 415, 417, 442, 452, 452, 545, 545, 548, 607, 619, 619], "q = (1/2, 0, 1/2)": [27, 35, 37, 44, 50, 53, 55, 61, 64, 70, 78, 92, 98, 113, 122, 127, 129, 137, 137, 145, 172, 177, 185, 191, 209, 250, 254, 261, 283, 328, 347, 368, 376, 387, 397, 450, 452, 453, 475, 515, 552, 555, 600, 616, 620]}, "dispersion_cm-1": {"(ζ, 0, 0)": {"ζ = 0": [0, 0, 0, 56, 56, 64, 64, 64, 80, 80, 81, 95, 106, 126, 126, 127, 128, 128, 130, 140, 152, 177, 177, 197, 205, 206, 251, 276, 290, 331, 353, 353, 404, 407, 417, 417, 421, 446, 464, 540, 550, 554, 583, 626, 626], "ζ = 3/4*": [22, 25, 37, 44, 49, 57, 65, 68, 73, 74, 76, 83, 109, 110, 121, 125, 128, 136, 140, 146, 169, 177, 186, 194, 208, 221, 258, 267, 290, 326, 350, 359, 373, 386, 402, 422, 454, 458, 465, 527, 546, 571, 584, 619, 624], "ζ = 3/2": [20, 37, 38, 47, 47, 49, 56, 65, 67, 71, 75, 88, 90, 116, 118, 123, 130, 134, 136, 154, 171, 177, 186, 188, 211, 248, 260, 260, 278, 332, 346, 371, 371, 382, 398, 450, 453, 464, 467, 513, 537, 570, 590, 617, 621]}, "(ζ, ζ, 0)": {"ζ = 0": [0, 0, 0, 56, 56, 64, 64, 64, 80, 80, 81, 95, 106, 126, 126, 127, 128, 128, 130, 140, 152, 177, 177, 197, 205, 206, 251, 276, 290, 331, 353, 353, 404, 407, 417, 417, 421, 446, 464, 540, 550, 554, 583, 626, 626], "ζ = 1/3*": [27, 31, 41, 45, 51, 52, 59, 60, 68, 73, 77, 83, 104, 111, 119, 121, 134, 137, 144, 152, 170, 174, 184, 204, 205, 256, 260, 263, 268, 333, 333, 364, 376, 377, 434, 435, 440, 468, 475, 509, 543, 557, 610, 612, 617], "ζ = 1/2": [20, 37, 38, 47, 47, 49, 56, 65, 67, 71, 75, 88, 90, 116, 118, 123, 130, 134, 136, 154, 171, 177, 186, 188, 211, 248, 260, 260, 278, 332, 346, 371, 371, 382, 398, 450, 453, 464, 467, 513, 537, 570, 590, 617, 621]}, "(0, 0, ζ)": {"ζ = 0": [0, 0, 0, 56, 56, 64, 64, 65, 80, 80, 81, 95, 106, 106, 126, 126, 128, 128, 129, 140, 167, 177, 177, 205, 205, 206, 251, 276, 292, 331, 331, 353, 353, 417, 417, 421, 442, 446, 446, 540, 540, 550, 607, 626, 626], "ζ = 3/4*": [13, 13, 23, 51, 51, 67, 67, 67, 77, 77, 81, 90, 110, 110, 121, 121, 129, 135, 135, 140, 173, 178, 178, 202, 206, 206, 249, 278, 293, 329, 329, 350, 350, 415, 415, 418, 442, 450, 450, 543, 543, 549, 607, 622, 622], "ζ = 3/2": [21, 21, 32, 46, 46, 72, 72, 72, 72, 74, 78, 89, 114, 114, 118, 118, 129, 136, 136, 140, 180, 180, 185, 192, 206, 206, 248, 280, 293, 330, 330, 346, 346, 415, 415, 417, 442, 452, 452, 545, 545, 548, 607, 619, 619]}}, "density_of_states": {"bin_width_cm-1": 40, "percent_of_modes": [6, 18, 9, 12, 8, 4, 6, 2, 5, 6, 4, 7, 1, 4, 3, 5]}, "mean_frequency_cm-1": 247, "mean_frequency_by_element_cm-1": {"Bi": 101, "O": 368, "S": 157}, "debye_temperature_of_the_mean_frequency_K": 475, "widest_gap_cm-1": 32, "branch_groups": [{"branches": 29, "range_cm-1": [0, 293], "kinetic_energy_percent": {"Bi": 61, "O": 30}}, {"branches": 10, "range_cm-1": [325, 476], "kinetic_energy_percent": {"O": 96}}, {"branches": 6, "range_cm-1": [508, 626], "kinetic_energy_percent": {"O": 96}}], "zero_point_energy_meV_per_atom": 46.0, "vibrational_free_energy_meV_per_atom": {"50 K": 45, "100 K": 40, "200 K": 22, "298 K": -6, "600 K": -131, "1000 K": -354}, "vibrational_entropy_J_per_K_mol_atoms": {"50 K": 5.4, "100 K": 12.3, "200 K": 23.2, "298 K": 31.2, "600 K": 47.1, "1000 K": 59.5}, "isochoric_heat_capacity_J_per_K_mol_atoms": {"50 K": 7.4, "100 K": 12.7, "200 K": 18.6, "298 K": 21.3, "600 K": 23.9, "1000 K": 24.5}, "isochoric_specific_heat_at_298_K_J_per_g_K": 0.226, "mean_on_site_force_constant_N_per_m": {"Bi": 205, "O": 152, "S": 58}, "rms_displacement_along_one_axis_at_298_K_Å": null, "rms_displacement_along_one_axis_at_0_K_Å": {"Bi": 0.035, "O": 0.066, "S": 0.064}, "rms_displacement_by_axis_at_298_K_Å": null}, "structure": {"cell": {"a": 6.885, "c": 20.487}, "sites": [["Bi", "18f", 0.0004, 0.3203, 0.428], ["O", "6c", 0, 0, 0.404], ["O", "18f", 0.0529, 0.6417, 0.8002], ["S", "3a", 0, 0, 0]], "relaxed_in": "r²SCAN", "starting_structure": "a calculated one from the Alexandria database"}, "ground_state": {"method": "r²SCAN", "program": "dft", "energy_above_hull_meV_per_atom": 26, "magnetic_order": "none"}, "notes_on_the_results": {"notes": ["The optical frequencies at Γ are without the shift of the longitudinal modes, which takes none above the highest.", "The zone's boundary is listed only where a wave doubles the cell. The softest mode there has 65% of its kinetic energy on Bi and 27% on O, and moves the atoms mostly perpendicular to c. O moves furthest.", "In the interpolation, a few waves near zero frequency give 13% of the atoms' mass-weighted mean square displacement when warm. So the displacements at 298 K are unsettled and may be far off, and those at 0 K and the sums at 50 to 200 K are less sure than the rest.", "The dispersion's lines are in the reciprocal axes of the conventional cell, and run from Γ up to the wave that doubles the primitive cell. A point with * is interpolated, which is least sure for the lowest branches, and can make a real mode imaginary. At ζ = 0 the longitudinal modes have their shift for that direction. Here the interpolation may well make the lowest modes too soft.", "The remaining notes are on the crystal's structure and ground state.", "The crystal's relaxation moved far from the starting structure.", "Without spin–orbit coupling, a wide gap in r²SCAN of an oxide of Bi is typically within about 10% of the measured edge of absorption."]}, "run_times": {"this_property": ["r²SCAN single point (15 atoms, 128 k-points): 19 s on 4 vCPUs (AMD EPYC).", "r²SCAN single point, 72 runs: from 15 s (15 atoms, 128 k-points) to 70 s (30 atoms, 64 k-points) on 16 vCPUs (AMD EPYC), summing to 42 min.", "r²SCAN DFPT permittivity and Born charges with their ground state (15 atoms, 4×4×4 k-mesh, further k-points of its own for the field's response): 18 s on 16 vCPUs (AMD EPYC).", "phonopy, phonon spectrum and thermal properties from given force constants (15 atoms): 14 s on 4 vCPUs (Intel Xeon).", "phonopy, phonon density of states from given force constants (15 atoms): 6 s on 4 vCPUs (Intel Xeon).", "phonopy, phonon dispersion from given force constants (15 atoms): 1 s on 4 vCPUs (Intel Xeon).", "Together these used 11 vCPU-hours."]}}